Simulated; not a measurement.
{"formula": "Ni7Al3", "space_group": "C2/m", "property": "plasma frequency and Fermi velocity", "method": {"name": "r²SCAN", "program": "The DFT code and BoltzTraP2 26.3.1", "known_error": "In our tests on 28 metals, its plasma frequencies missed the measured ones by 13% in the median and were mostly too high, most of all in the magnets Fe and FeSn, at 1.7 and 2.6 times the measured."}, "notes": ["BoltzTraP2 interpolated the bands from 5434 irreducible k-points. The sums over the Fermi surface are at 300 K, without spin–orbit coupling. The plasma frequency is Drude's, unscreened. All electrons are taken to have one mean free path λ, which isn't calculated. Correlations that make electrons heavier are left out.", "These are the figures of the magnetic order that is given, and can change much with that order."], "caution": "The crystal's structure or ground state is in some doubt; see the notes after the results.", "values": {"plasma_frequency_eV": 2.72, "rms_fermi_velocity_1e5_m_per_s": 2.45, "resistivity_times_mean_free_path_1e-16_ohm_m2": 18.8, "lowest_plasma_frequency_eV": 2.37, "highest_plasma_frequency_eV": 3.16, "resistivity_times_mean_free_path_along_best_axis_1e-16_ohm_m2": 15.7, "resistivity_times_mean_free_path_along_worst_axis_1e-16_ohm_m2": 22.9}, "structure": {"cell": {"a": 12.79, "b": 3.638, "c": 4.961, "beta": 105.58}, "sites": [["Ni", "2a", 0, 0, 0], ["Ni", "4i", 0.2026, 0, 0.6151], ["Ni", "4i", 0.3959, 0, 0.1805], ["Ni", "4i", 0.402, 0, 0.6839], ["Al", "2c", 0, 0, 0.5], ["Al", "4i", 0.1945, 0, 0.1211]], "relaxed_in": "r²SCAN", "starting_structure": "a calculated one from the Open Quantum Materials Database"}, "ground_state": {"method": "r²SCAN", "program": "dft", "energy_above_hull_meV_per_atom": 21, "magnetic_order": "antiferromagnetic", "kind_of_order_is_decided_in_this_method": false}, "notes_on_the_results": {"notes": ["The plasma frequency is 3.16 eV at 26° from the normal to the bc plane, 2.56 along b and 2.37 at 26° from c, with a root mean square of 2.72.", "The resistivity times λ is 15.7 × 10⁻¹⁶ Ω m² at 30° from the normal to the bc plane, 19.2 along b and 22.9 at 30° from c, with a harmonic mean of 18.8.", "The remaining notes are on the crystal's structure and ground state.", "Learned potentials relaxed some other structures of this formula and put them higher, and DFT didn't calculate them, so one may still be lower.", "The magnetic order is undecided, since the lowest states are too close to rank with confidence. Only some starts reach its moments, and DFT often gives such a metal moments that the real one lacks, so this one's may not be real."]}, "run_times": {"this_property": ["r²SCAN single point with band energies, 40 runs (20 atoms, 480 k-points, spin-polarised): from 36 s to 2.0 min (both of those: bands at 160 k-points) on 16 vCPUs, summing to 40 min.", "BoltzTraP2, band interpolation and Boltzmann transport, 4 runs (20 atoms, 24 bands): from 6 s (111 irreducible k-points) to 32 s (2,017 irreducible k-points) on 4 vCPUs (AMD EPYC), summing to 56 s.", "BoltzTraP2, band interpolation and Boltzmann transport (20 atoms, 24 bands, 5,434 irreducible k-points): 82 s on 32 vCPUs (AMD EPYC).", "Together these used 12 vCPU-hours."]}}